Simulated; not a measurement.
{"material": "amorphous SiO₂/largely crystalline HfO₂ with an oxide layer of 50% Lu and 50% Tl", "family": "dipole layers between amorphous silica and largely crystalline hafnia", "design": {"dopant": "Tl", "codopant": "Lu", "share": 50}, "added_cations_1e14_per_cm2": {"Lu": 3.63, "Tl": 3.63}, "method": "Learned potentials made this structure. NEP89 quenched the two films, and PET-MAD relaxed them, and then, with every mass set to 25 u, melted the middle of the stack at 5000 K, held it at 3200 K for 4.5 ps, cooled it to 1400 K in 9 ps and then to 100 K, and relaxed it. r²SCAN at 500 eV (PAW, Γ point, dipole correction) then relaxed it for up to 12 steps, towards 0.12 eV/Å. Atoms tagged 0 stayed where the potentials put them, and those tagged 2 moved as one body. The undoped stacks' and crystalline oxides' values were calculated beforehand in the DFT code, with the same PAW files. A threshold shift is the vacuum step of a blank, which is the same stack with a layer of HfO₂, less this stack's.", "check_against_measurements": "This method missed its check: for six elements, differences between mean shifts were 0.32 V off, where 0.25 was allowed and predicting no change gives 0.44. That supports a large change's direction, and not its size. The other quantities are unchecked. No measured shift was compared for Lu. No measured shift was compared for Tl.", "limits": "There is no silicon channel, gate metal or fixed charge, and the layer was put at the interface by hand. The potentials have no explicit long-range electrostatics. PET-MAD's energies favour large dipoles more than r²SCAN's do, so it probably exaggerates differences between layers. The slab's free faces can set its gap. The melt's height is fixed by an assumed volume for each oxide, which the added thickness mostly repeats.", "note": "This is one small glass. Its step scatters from glass to glass by 0.6 to 1.2 V, depending on the layer, so only the mean of many is a prediction. A state's shares are as the DFT code divides it among the atoms, and another division would give other shares.", "zero_of_the_shifts": "The blank only adds HfO₂ to HfO₂, which should shift nothing, yet its vacuum step lies 0.26 ± 0.05 V from that of the stack with no layer, for an unknown cause. So the zero of these shifts is unsure by about that much, and those from the blank were mostly more negative than the measured ones.", "threshold_shift_of_all_cells_V": {"mean": -0.734, "standard_error": 0.084, "cells": 125, "mean_from_the_stack_with_no_layer": -0.454}, "r2SCAN": {"vacuum_step_hafnia_less_silica_eV": 0.178, "slab_gap_eV": 3.703, "highest_filled_state_shares": {"O": 0.81, "Si": 0.0, "Hf": 0.05, "Lu": 0.0, "Tl": 0.12}, "lowest_empty_state_shares": {"O": 0.52, "Si": 0.13, "Hf": 0.02, "Lu": 0.02, "Tl": 0.3}, "threshold_shift_V": -2.019, "largest_force_left_eV_per_angstrom": 0.102, "dopants": {"Lu": {"effective_coordination_number": 5.21, "oxygen_bond_angstrom": 2.185, "share_of_its_oxygens_on_Si": 0.41, "share_of_its_oxygens_on_Hf": 0.65}, "Tl": {"effective_coordination_number": 4.36, "oxygen_bond_angstrom": 2.713, "share_of_its_oxygens_on_Si": 0.56, "share_of_its_oxygens_on_Hf": 0.44}}, "Si_O_Si_bridges": 44, "oxygens_on_one_Si": 8, "O_O_bonds": 0}, "structure_from_the_learned_potentials": {"cell_angstrom": [10.5, 10.5, 29.0], "elements": "O Si O Si O O Si Si O Si O Si O O O O Si O O O O Si Si O O O Si O O O O O Si O O O O Si O O O O Si O O Si Si Si O O O Si O O Si O O O O O O Si Si O O O O O Si Si Si Si O Hf O O Hf O O O Hf Hf O O O Hf O Hf O Hf O O Hf O O O O Hf O O O O O Hf Hf O O Hf Hf O O Hf Hf O Hf O O Hf O O O O O O O O Hf O Hf O Hf O O O O O O Hf O O O Hf Hf Hf O Lu Lu O Lu Tl O O Tl O Tl Tl O O Lu O", "tags": "0011100001111100010101111001100101010111011010111111001101100000000000111122222221121211112122221211111121212222222221211112222111221212111121111111111111111111", "positions_angstrom": [[10.264, 2.8, 5.414], [2.263, 7.018, 6.958], [6.296, 7.262, 15.217], [9.317, 10.11, 10.608], [3.034, 4.969, 12.763], [3.798, 2.827, 8.203], [10.419, 5.594, 7.454], [8.931, 3.667, 5.923], [3.517, 6.931, 5.955], [7.912, 7.563, 15.391], [6.44, 2.051, 9.274], [3.261, 2.703, 9.742], [6.572, 6.96, 12.251], [5.89, 0.256, 10.775], [2.628, 7.058, 8.539], [5.298, 7.05, 7.779], [6.586, 6.3, 8.372], [9.233, 2.642, 12.817], [7.691, 7.498, 8.436], [8.76, 6.607, 10.63], [1.378, 5.684, 6.775], [8.807, 2.21, 14.396], [8.177, 9.968, 13.606], [9.103, 2.777, 10.058], [2.486, 1.26, 9.894], [4.754, 1.205, 6.262], [3.985, 2.627, 6.599], [8.273, 0.148, 9.468], [0.278, 0.325, 10.787], [5.816, 10.239, 8.233], [1.142, 0.468, 6.044], [8.515, 8.45, 14.128], [9.658, 3.0, 8.484], [9.082, 0.57, 14.381], [2.437, 2.69, 6.051], [2.543, 4.074, 10.241], [10.167, 6.987, 8.23], [7.341, 6.049, 11.2], [1.485, 6.425, 10.87], [8.594, 10.016, 12.028], [7.506, 3.908, 5.137], [2.371, 9.042, 10.447], [6.697, 0.433, 9.329], [3.308, 9.922, 7.354], [7.95, 4.661, 11.8], [5.055, 7.336, 6.192], [1.593, 10.401, 9.892], [9.073, 7.442, 9.304], [6.444, 5.704, 9.868], [6.956, 2.413, 11.814], [9.752, 8.722, 9.968], [2.757, 5.37, 11.256], [1.452, 8.335, 6.45], [1.031, 9.946, 8.451], [2.565, 7.444, 10.099], [4.416, 2.599, 10.907], [5.306, 8.948, 5.968], [3.816, 6.593, 10.767], [6.117, 10.184, 17.948], [5.923, 6.235, 5.326], [10.247, 4.506, 8.636], [1.723, 9.815, 7.029], [6.281, 4.722, 5.898], [6.855, 5.044, 7.387], [4.933, 3.802, 5.97], [8.547, 2.899, 7.306], [9.44, 5.187, 6.233], [0.447, 2.175, 7.899], [0.943, 2.064, 6.33], [4.836, 10.209, 6.927], [5.84, 1.911, 10.805], [8.4, 3.141, 11.523], [1.852, 7.7, 19.586], [8.212, 9.101, 18.627], [0.68, 6.309, 23.8], [0.675, 8.751, 23.862], [9.429, 2.363, 23.439], [2.426, 6.358, 21.841], [4.175, 6.308, 23.798], [2.427, 1.111, 21.857], [2.426, 7.604, 23.43], [2.989, 5.802, 14.671], [9.125, 4.442, 18.03], [9.426, 9.083, 22.048], [3.483, 7.662, 14.013], [5.928, 2.363, 23.439], [4.312, 7.186, 18.612], [5.668, 6.165, 19.708], [9.835, 2.975, 15.343], [2.372, 9.53, 19.553], [5.923, 6.362, 21.841], [2.635, 4.18, 18.064], [0.679, 4.946, 22.323], [2.426, 3.829, 22.042], [7.677, 8.751, 23.863], [0.677, 3.508, 23.858], [6.234, 2.266, 17.74], [9.426, 7.607, 23.432], [1.096, 5.602, 14.755], [2.51, 9.713, 17.599], [7.591, 10.252, 20.209], [8.696, 6.205, 15.491], [4.248, 10.194, 20.173], [7.435, 3.724, 18.619], [4.177, 10.198, 22.339], [0.916, 4.981, 20.196], [9.429, 6.359, 21.844], [2.797, 8.957, 15.731], [7.678, 10.199, 22.342], [5.928, 3.834, 22.044], [7.678, 1.066, 23.816], [2.427, 2.361, 23.44], [0.677, 10.198, 22.34], [9.43, 3.829, 22.04], [7.68, 4.945, 22.321], [0.68, 1.064, 23.816], [4.175, 8.749, 23.86], [9.663, 1.263, 19.795], [4.178, 1.063, 23.815], [3.977, 4.994, 20.233], [9.487, 7.81, 19.242], [0.754, 2.376, 19.472], [4.714, 9.48, 15.601], [5.928, 9.087, 22.052], [7.68, 3.508, 23.854], [5.927, 1.115, 21.857], [5.926, 7.605, 23.43], [7.845, 8.59, 16.65], [5.84, 0.922, 19.532], [4.218, 1.858, 16.045], [4.176, 4.945, 22.323], [2.426, 9.084, 22.049], [7.648, 5.169, 20.11], [9.428, 1.11, 21.858], [9.301, 0.288, 18.135], [7.675, 6.311, 23.794], [0.644, 10.304, 20.23], [2.446, 3.341, 19.886], [7.779, 2.245, 19.848], [5.787, 4.805, 18.169], [4.176, 3.506, 23.856], [9.784, 5.902, 19.427], [4.399, 3.33, 17.305], [2.439, 6.283, 18.381], [6.78, 7.624, 18.917], [5.568, 8.196, 17.202], [5.987, 0.824, 15.924], [4.086, 2.282, 19.262], [5.471, 8.263, 13.558], [0.821, 1.199, 16.739], [6.597, 10.145, 13.862], [7.269, 2.35, 14.877], [1.668, 1.401, 13.433], [2.794, 7.04, 16.48], [6.072, 4.393, 14.009], [0.38, 7.628, 13.136], [0.512, 6.093, 17.783], [1.504, 9.887, 14.672], [10.18, 4.955, 16.129], [4.144, 4.63, 15.77]]}, "structure_after_r2SCAN": {"cell_angstrom": [10.5, 10.5, 29.0], "elements": "O Si O Si O O Si Si O Si O Si O O O O Si O O O O Si Si O O O Si O O O O O Si O O O O Si O O O O Si O O Si Si Si O O O Si O O Si O O O O O O Si Si O O O O O Si Si Si Si O Hf O O Hf O O O Hf Hf O O O Hf O Hf O Hf O O Hf O O O O Hf O O O O O Hf Hf O O Hf Hf O O Hf Hf O Hf O O Hf O O O O O O O O Hf O Hf O Hf O O O O O O Hf O O O Hf Hf Hf O Lu Lu O Lu Tl O O Tl O Tl Tl O O Lu O", "tags": "0011100001111100010101111001100101010111011010111111001101100000000000111122222221121211112122221211111121212222222221211112222111221212111121111111111111111111", "positions_angstrom": [[10.264, 2.8, 5.414], [2.263, 7.018, 6.958], [6.448, 7.104, 15.094], [9.343, 10.112, 10.545], [3.302, 4.925, 12.668], [3.798, 2.827, 8.203], [10.419, 5.594, 7.454], [8.931, 3.667, 5.923], [3.517, 6.931, 5.955], [8.076, 7.348, 15.213], [6.464, 2.055, 9.257], [3.285, 2.698, 9.743], [6.619, 6.872, 12.222], [5.934, 0.26, 10.764], [2.628, 7.058, 8.539], [5.298, 7.05, 7.779], [6.586, 6.3, 8.372], [9.33, 2.508, 12.728], [7.691, 7.498, 8.436], [8.796, 6.611, 10.619], [1.378, 5.684, 6.775], [9.054, 2.022, 14.31], [8.314, 9.84, 13.524], [9.122, 2.726, 10.028], [2.502, 1.262, 9.873], [4.754, 1.205, 6.262], [3.985, 2.627, 6.599], [8.295, 0.144, 9.402], [0.29, 0.33, 10.762], [5.816, 10.239, 8.233], [1.142, 0.468, 6.044], [8.623, 8.294, 13.965], [9.658, 3.0, 8.484], [9.301, 0.382, 14.264], [2.437, 2.69, 6.051], [2.607, 4.1, 10.193], [10.167, 6.987, 8.23], [7.41, 5.983, 11.182], [1.59, 6.42, 10.914], [8.58, 9.957, 11.928], [7.506, 3.908, 5.137], [2.406, 9.053, 10.427], [6.72, 0.437, 9.312], [3.308, 9.922, 7.354], [8.078, 4.62, 11.767], [5.055, 7.336, 6.192], [1.607, 10.408, 9.889], [9.077, 7.448, 9.297], [6.5, 5.654, 9.85], [6.986, 2.421, 11.8], [9.781, 8.727, 9.912], [2.899, 5.375, 11.211], [1.452, 8.335, 6.45], [1.031, 9.946, 8.451], [2.612, 7.454, 10.096], [4.438, 2.57, 10.901], [5.306, 8.948, 5.968], [3.91, 6.628, 10.687], [6.389, 9.96, 17.8], [5.923, 6.235, 5.326], [10.247, 4.506, 8.636], [1.723, 9.815, 7.029], [6.281, 4.722, 5.898], [6.855, 5.044, 7.387], [4.933, 3.802, 5.97], [8.547, 2.899, 7.306], [9.44, 5.187, 6.233], [0.447, 2.175, 7.899], [0.943, 2.064, 6.33], [4.836, 10.209, 6.927], [5.875, 1.915, 10.794], [8.461, 3.084, 11.508], [2.082, 7.472, 19.414], [8.457, 8.838, 18.487], [0.922, 6.037, 23.642], [0.917, 8.479, 23.704], [9.671, 2.091, 23.281], [2.668, 6.086, 21.683], [4.417, 6.036, 23.64], [2.669, 0.839, 21.699], [2.668, 7.332, 23.272], [3.151, 5.694, 14.594], [9.337, 4.16, 17.834], [9.668, 8.811, 21.89], [3.597, 7.578, 13.912], [6.171, 2.091, 23.281], [4.522, 6.864, 18.391], [5.888, 5.909, 19.542], [10.192, 2.752, 15.159], [2.605, 9.297, 19.457], [6.165, 6.09, 21.683], [2.823, 3.939, 17.933], [0.921, 4.674, 22.165], [2.669, 3.557, 21.884], [7.92, 8.479, 23.705], [0.919, 3.236, 23.7], [6.408, 2.033, 17.624], [9.668, 7.335, 23.274], [1.276, 5.398, 14.573], [2.74, 9.574, 17.517], [7.849, 10.0, 20.053], [8.833, 5.962, 15.204], [4.509, 9.927, 20.018], [7.661, 3.463, 18.461], [4.419, 9.926, 22.181], [1.146, 4.742, 20.025], [9.672, 6.087, 21.686], [2.975, 8.855, 15.647], [7.92, 9.927, 22.184], [6.17, 3.562, 21.886], [7.92, 0.794, 23.658], [2.669, 2.089, 23.282], [0.919, 9.926, 22.182], [9.673, 3.557, 21.882], [7.922, 4.673, 22.163], [0.922, 0.792, 23.658], [4.417, 8.477, 23.702], [9.877, 0.994, 19.654], [4.42, 0.791, 23.657], [4.24, 4.711, 20.078], [9.694, 7.524, 19.118], [0.952, 2.136, 19.375], [4.898, 9.322, 15.516], [6.17, 8.815, 21.894], [7.922, 3.236, 23.696], [6.17, 0.843, 21.699], [6.168, 7.333, 23.272], [8.114, 8.278, 16.529], [6.077, 0.678, 19.4], [4.435, 1.751, 15.844], [4.419, 4.673, 22.165], [2.668, 8.812, 21.891], [7.881, 4.905, 19.935], [9.67, 0.838, 21.7], [9.558, 0.015, 17.978], [7.917, 6.039, 23.636], [0.864, 10.046, 20.076], [2.665, 3.088, 19.753], [7.999, 1.99, 19.694], [6.044, 4.575, 17.978], [4.418, 3.234, 23.698], [9.985, 5.622, 19.286], [4.598, 3.159, 17.192], [2.609, 6.051, 18.213], [6.966, 7.418, 18.812], [5.778, 7.994, 17.092], [6.188, 0.666, 15.834], [4.287, 2.027, 19.111], [5.574, 8.213, 13.512], [1.083, 1.073, 16.738], [6.756, 10.07, 13.84], [7.566, 2.202, 14.902], [2.141, 1.606, 13.666], [2.86, 6.918, 16.336], [6.383, 4.353, 14.13], [0.625, 7.658, 13.17], [0.681, 5.853, 17.613], [1.78, 9.896, 14.589], [10.346, 4.764, 15.946], [4.285, 4.52, 15.7]]}, "run_times": ["melt and quench of 2 cells with the learned potential PET-MAD, 64 runs (160 atoms): 1,968 to 5,215 s each on 4 vCPUs (AMD EPYC, Intel Xeon).", "r²SCAN relaxation, 125 runs (160 atoms): 128 to 1,288 s each on 16 vCPUs (AMD EPYC, Intel Xeon).", "HSE06 single point, 4 runs (160 atoms): 514 to 918 s each on 16 vCPUs (AMD EPYC, Intel Xeon)."]}